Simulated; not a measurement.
{"property": "XPS core-level shifts at a defect", "host": "wurtzite BeO", "formula": "BeO", "space_group": "P6_3mc", "defect": "a vacancy of O", "symbol": "v_O(0)", "charge": 0, "series": ["Core-level shifts of the host's atoms around native defects in wurtzite BeO"], "method": "Every value is calculated by DFT, and not measured, in the plane-wave PAW program VASP 6.6.1. The cell has 224 sites, on a lattice from r²SCAN in our DFT code, with one mean-value k-point, a cutoff of 410 eV and the PAW files Be_GW and O. The start is the lowest state of this charge in an earlier search of many sites, shapes and spins, in r²SCAN and HSE06. Its relaxation is in the meta-GGA r²SCAN, as a closed shell. That state's bonds, charges and core levels are used to choose at most three atoms, within 5.5 Å of the defect. On that structure, r²SCAN, the screened hybrid HSE06 and the GGA PBEsol give each one's binding energy as the difference of two total energies (ΔSCF), without and with a whole core hole. Its electron leaves the cell, the valence electrons relax, and the atoms and the other core electrons are held. The hole has no spin, and there is no spin–orbit coupling. Such an energy holds a constant of the PAW file, so only its shift is given, from a reference in the same supercell. Our own code aligns each cell with the perfect one by its far atoms' core levels, and takes out the potential of a charged defect's images, as Kumagai and Oba's point charges (Phys. Rev. B 89, 195205) in the crystal's calculated static permittivity. Bader charges are from critic2, with the smooth valence density summed in the whole density's basins, so they can differ from all-electron ones. The warm-ups start from neutral atoms' density, which in a charged cell draws a harmless warning from VASP's mixer (BRMIX).", "definitions": "A positive shift is to a higher binding energy. It's that between two peaks of one sample, with one Fermi level, in the limit of few defects. A defect that moves the Fermi level also moves all the peaks together, which isn't counted. A charged defect's own potential is counted, with no screening by free carriers or by a nearby defect of the other sign. The initial-state part is from the Kohn–Sham core level in the ground state, and the screening part is the rest, which is negative where the electrons screen the hole better than at the reference. The final state is the one that an SCF with a closed shell reached, and there are no satellites, widths or intensities. Few atoms lie beside a dilute defect, so a shift doesn't show that its peak could be seen. A small v is a vacancy.", "lab_check": "This method missed its lab check, whose mark was a mean miss of 25%. On 36 shifts of a host's atom with one or two known bonds changed, r²SCAN's mean miss was 0.63 eV, or 56% of the measured shifts' mean size (59% in HSE06 and 52% in PBEsol). Of the 34 that were measured at 0.3 eV or more, it gave 33 the right sign and 1 almost no shift, but it gave the smaller shift of Si–H in silicon the wrong sign. All are lines of O, C, Si, Ge or As, so no metal's line was checked, and none was measured at a lone defect in a bulk crystal. They are of the same bond at a surface, at an interface or in a film, where its strain, screening and charge differ. Our shift was too large in 13 of the 14 where our defect was charged (mostly O–H), and too small in 15 of the 22 where it was neutral. On 6 shifts between two forms of a guest, mostly in heavily doped or implanted samples, r²SCAN's mean miss was 2.55 eV (89%), with every sign right. Most of that miss is from two shifts in SiO₂ between forms of opposite charge, which it made about 2.5 times too large.", "known_error": "In our tests in r²SCAN, a cell about twice as large moved 35 shifts at 16 charged defects by a mean 0.02 eV (1.5% of their mean size) and at most 0.08, and 12 shifts at 6 neutral ones by a mean 0.04 eV (6%) and at most 0.15, at a deep defect in silicon. A cutoff of 600 eV with harder PAW files for the light elements moved 20 shifts by a mean 0.01 eV (0.7%). Like atoms' core levels in the perfect cells differ by up to 0.04 eV, and mostly by under 0.01, so a shift of under 0.1 eV means little. Searching 61 defects again, with three times the random moves, found a lower state at 7 of their 183 stable charges (4%).", "notes": ["In r²SCAN 1.17 electrons lie in Bader basins with no nucleus, in the vacancy or in bonds, and no atom's charge counts them.", "For Be 1s, r²SCAN's initial-state shifts are rough, and so are its screening parts. The whole shifts aren't affected."], "lines": [{"line": "Be 1s", "atom": "Be2", "which": "the Be whose bonds the defect changes most, or one of several such, which is on or near a site of its own, 1.6 Å from the nearest part of the defect", "neighbours_in_r²SCAN": "3 O at 1.65 to 1.66 Å", "Bader_charge_in_r²SCAN_e": 1.63, "against": "the line of Be in the perfect crystal", "shift_eV": {"r²SCAN": -0.56, "HSE06": -0.48, "PBEsol": -0.44}, "agreement_between_methods": "The three methods agree on the sign. They span 0.12 eV, or 24% of their mean size.", "alignment_and_images_included_in_r²SCAN_eV": -0.04, "reference_sites_in_r²SCAN": [{"neighbours": "4 O at 1.64 to 1.65 Å", "Bader_charge_e": 1.72}]}, {"line": "O 1s", "atom": "O7", "which": "of the O at and around the defect, the one with the largest initial-state shift, which is on or near a site of its own, 2.7 Å from the nearest part of the defect", "neighbours_in_r²SCAN": "4 Be at 1.64 to 1.66 Å", "Bader_charge_in_r²SCAN_e": -1.74, "against": "the line of O in the perfect crystal", "shift_eV": {"r²SCAN": -0.08, "HSE06": -0.07, "PBEsol": -0.07}, "agreement_between_methods": "The three methods agree that it's within 0.1 eV of zero. They span 0.01 eV.", "parts_in_r²SCAN_eV": {"initial_state": 0.05, "screening": -0.13}, "alignment_and_images_included_in_r²SCAN_eV": -0.04, "reference_sites_in_r²SCAN": [{"neighbours": "4 Be at 1.64 to 1.65 Å", "Bader_charge_e": -1.72}]}], "structure_in_r²SCAN": {"shape": "A 4-fold site of O is empty.", "largest_force_eV_per_Å": 0.03, "triplet_above_the_closed_shell_at_this_structure_and_k_point_eV": 4.63, "nearest_and_most_shifted_atoms": {"columns": "atom, x, y and z (Å from the defect's middle), Bader charge (e), and initial-state shift (eV; Be 1s and O 1s) from its own site in the perfect crystal, or for one of the defect's own atoms from its reference", "rows": ["Be1 1.311 0.756 0.519 +1.63 +0.22", "Be2 -1.312 0.756 0.518 +1.63 +0.22", "Be3 -0.001 -1.515 0.518 +1.63 +0.22", "Be4 -0.001 -0.001 -1.613 +1.63 +0.20", "O5 1.338 0.772 -2.175 -1.74 +0.05", "O6 -1.339 0.772 -2.175 -1.74 +0.05", "O7 -0.001 -1.547 -2.176 -1.74 +0.05", "O8 1.342 0.774 2.175 -1.74 +0.03", "O9 -1.344 0.775 2.174 -1.74 +0.03", "O10 -0.001 -1.552 2.174 -1.74 +0.03", "O11 1.339 2.321 0.000 -1.74 +0.03", "O12 2.680 -0.001 0.001 -1.74 +0.03", "O13 -1.341 2.321 0.000 -1.74 +0.03", "O14 1.340 -2.322 0.000 -1.74 +0.03", "O15 -2.681 -0.001 0.000 -1.74 +0.03", "O16 -1.341 -2.322 0.000 -1.74 +0.03", "Be17 -0.001 -0.001 2.701 +1.72 -0.04"]}, "primitive_cell_Å": ["2.6907 0.0000 0.0000", "-1.3454 2.3303 0.0000", "0.0000 0.0000 4.3706"], "supercell_matrix": [[-3, -5, 1], [-5, -3, -1], [4, 1, -2]], "nearest_image_Å": 12.5}, "run_times": ["r²SCAN relaxation in VASP, with core levels and a triplet's single point (223 atoms): 368 s on 16 vCPUs (AMD EPYC).", "r²SCAN relaxation of the perfect cell in VASP, with core levels (224 atoms): 248 s on 16 vCPUs (AMD EPYC).", "r²SCAN single point in VASP, and its Bader charges in critic2, 2 runs (223 to 224 atoms): 188 to 473 s each on 16 vCPUs (AMD EPYC).", "r²SCAN single points without a core hole and with each, in VASP, from a semilocal warm-up, 3 runs (223 to 224 atoms): 400 to 650 s each on 16 vCPUs (AMD EPYC).", "HSE06 single point without a core hole, in VASP, from a semilocal warm-up, 2 runs (223 to 224 atoms): 876 to 1,201 s each on 16 vCPUs (AMD EPYC, Intel Xeon).", "HSE06 single point with a core hole, in VASP, from a semilocal warm-up, 4 runs (223 to 224 atoms): 672 to 849 s each on 16 vCPUs (AMD EPYC, Intel Xeon).", "PBEsol single points without a core hole and with each, in VASP, from a semilocal warm-up, 3 runs (223 to 224 atoms): 211 to 322 s each on 16 vCPUs (AMD EPYC).", "PBEsol single point without a core hole, in VASP, from a semilocal warm-up (224 atoms): 63 s on 16 vCPUs (AMD EPYC)."]}